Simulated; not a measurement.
{"formula": "SrCaAg2Sb2", "space_group": "P-3m1", "property": "Mössbauer parameters", "of": {"nucleus": "121Sb"}, "method": {"name": "r²SCAN+rVV10", "program": "dft", "known_error": "In our tests its isomer shifts missed 16 measured ones by 0.5 mm/s on average, and its quadrupole couplings missed 83 measured ones of various elements, three of them Sb's, by 10% in the median."}, "notes": ["The parameters are for atoms at rest. Velocities are for the γ ray of 37.13 keV. The coupling is eQVzz, for the ground level's tabulated quadrupole moment Q of −543 mb (Stone, IAEA, INDC(NDS)-0833, 2021).", "The isomer shift is against InSb, from the density at the nucleus by a straight line that is fitted to the measured shifts of 16 sites. In our tests that line put InSb itself at +0.47 mm/s, and not at zero. How well it ranks similar crystals hasn't been tested.", "Spin–orbit coupling is left out, which can move the gradients at and beside Sb. In our tests it moved some heavy elements' by next to nothing, and Bi's in Bi₂Se₃ by over half."], "caution": "The crystal's structure or ground state is in some doubt; see the notes after the results.", "values": {"sites": {"Sb": {"isomer_shift_mm_per_s": 1.73, "quadrupole_coupling_mm_per_s": 5.34, "Vzz_1e21_V_per_m2": -12.2, "asymmetry": 0, "Vzz_axis": "along c"}}}, "structure": {"cell": {"a": 4.729, "c": 8.226}, "sites": [["Sr", "1a", 0, 0, 0], ["Ca", "1b", 0, 0, 0.5], ["Ag", "2d", "1/3", "2/3", 0.2777], ["Sb", "2d", "1/3", "2/3", 0.7419]], "relaxed_in": "r²SCAN+rVV10", "starting_structure": "a calculated one from the Alexandria database"}, "ground_state": {"method": "r²SCAN+rVV10", "program": "dft", "energy_above_hull_meV_per_atom": 10, "magnetic_order": "none"}, "notes_on_the_results": {"notes": ["By Löwdin's projections, Sb's valence shell holds 1.55 s and 4.18 p electrons, of which the p orbital along the axis of Vzz holds 1.49 electrons, and the two across it 1.35 each on average. These counts move charge from anions to cations, so they compare only between sites with like neighbours, and to about 0.03 electron. In our tests an imbalance of under 0.2 electron followed the gradient poorly. In a few test crystals an s electron was worth about −19 mm/s of shift, and a p electron +1.", "The remaining notes are on the crystal's structure and ground state.", "In r²SCAN+rVV10, a gap as narrow as this crystal's is often half the real one, or less."]}, "run_times": {"this_property": ["r²SCAN+rVV10 single point with electric field gradients, 2 runs (6 atoms): 8 s (1,536 k-points) and 16 s (2,890 k-points) on 16 vCPUs (AMD EPYC).", "r²SCAN+rVV10 single point (6 atoms, 648 k-points): 18 s on 4 vCPUs (AMD EPYC).", "Together these used 7.6 vCPU-minutes."]}}